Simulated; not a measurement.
{"formula": "Li2MoO4", "space_group": "R-3", "property": "sound speeds, the Debye temperature, and rough estimates of the thermal conductivity", "method": {"name": "Christoffel's equation for sound, starting from the crystal as relaxed in optB86b-vdW", "program": "VASP 6.6.1", "run_in": "optB86b-vdW", "by_quantity": ["Debye temperature, longitudinal speed of sound, transverse speed of sound: optB86b-vdW, from the elastic constants"], "in_general": "The elastic constants, from strained cells in the ground state's own method, give the speeds and the Debye temperature. Cahill's model gives the conductivity of a glass, and Slack's formula a rough one for the crystal, with no scattering calculated and the anharmonicity guessed from Poisson's ratio. In our test on 51 measured crystals, with r²SCAN's elastic constants, Slack's was typically off by a factor of 2.6, either way. The ground state's own program gives the stresses. Our own scripts fit the elastic constants to them, and apply the published formulas."}, "caution": "Some of these results are doubtful; see the notes after them.", "values": {"longitudinal_sound_speed_of_a_polycrystal_in_km/s": 4.72, "shear_sound_speed_of_a_polycrystal_in_km/s": 2.34, "Debye_mean_of_the_sound_speeds_in_km/s": 2.6, "highest_sound_speed_in_any_direction_in_km/s": 5.42, "lowest_sound_speed_in_any_direction_in_km/s": 2.06, "acoustic_impedance_of_a_polycrystal_in_MRayl": 14.3, "Debye_temperature_from_the_elastic_constants_in_K": 324, "least_lattice_thermal_conductivity_at_300_K_by_Cahill's_model_in_W/(m_K)": 0.84, "lattice_thermal_conductivity_at_300_K_by_Slack's_formula_in_W/(m_K)": 0.4}, "structure": {"cell": {"a": 14.367, "c": 9.593}, "sites": [["Li", "18f", 0.0193, 0.2116, 0.4143], ["Li", "18f", 0.0231, 0.2137, 0.0847], ["Mo", "18f", 0.0193, 0.2148, 0.7495], ["O", "18f", 0.0015, 0.3284, 0.7486], ["O", "18f", 0.0877, 0.2136, 0.5954], ["O", "18f", 0.0892, 0.2145, 0.903], ["O", "18f", 0.0985, 0.2092, 0.25]], "relaxed_in": "optB86b-vdW", "starting_structure": "a measured one from the Crystallography Open Database"}, "notes_on_the_results": {"notes": ["Sound, from the elastic constants by VASP's optB86b-vdW: in a polycrystal 4.72 km/s lengthwise and 2.34 in shear, from a bulk modulus of 45.2 GPa, a shear modulus of 16.6 GPa and a density of 3.03 g/cm³. Its acoustic impedance is 14.3 MRayl.", "The three waves' speeds in km/s are 4.66, 2.29 and 2.07 along a; 5.42, 2.29 and 2.29 along c. Over all directions they range from 2.06 to 5.42.", "Debye temperature: 324 K, from a mean speed of 2.60 km/s, which is over the single crystal's directions and weights the slowest waves most.", "Cahill's model gives 0.84 W/(m K) at 300 K for the conductivity that its lattice would have as a glass, which is roughly the least that it could have.", "Slack's formula gives 0.41 W/(m K) at 300 K, for 42 atoms in the primitive cell and a Grüneisen parameter of 2.02, which is only guessed from Poisson's ratio, 0.34. No scattering of phonons was calculated. That is under the value for a glass, so one of the two estimates has failed here."]}, "run_times": {"this_calculation": ["The learned potential PET-OMat, finite-difference Hessian to precondition DFT's relaxation, 5 runs (42 atoms): 20 to 26 s each on 4 vCPUs (AMD EPYC), summing to 2.0 min.", "VASP, optB86b-vdW relaxation in a fixed cell for the elastic constants, 5 runs (42 atoms, 32 k-points): from 6.7 min (2 steps) to 31 min (4 steps) on 32 vCPUs, summing to 1.8 h.", "Together these used 59 vCPU-hours."]}}